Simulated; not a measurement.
{"formula": "TlInNpCl6", "space_group": "P4_2nm", "property": "refractive index and optical absorption", "method": {"name": "r²SCAN+rVV10 by independent particles, moved to HSE06's gap, without excitons, local fields, phonons or spin–orbit coupling", "program": "dft", "known_error": "We have no test on magnets, and in our tests on 54 other crystals with direct gaps over 1.2 eV, it missed the refractive index measured below the gap by 3% on average."}, "notes": ["In a magnet one shift for all transitions is crude, and those within an ion's own shell, which colour many such crystals, are missing. With Tl and Np, spin–orbit coupling could lower the edge by anything from almost nothing to about 1.2 eV, and no value from this spectrum is corrected for that. If p, d or f levels of Tl and Np form a band edge, spin–orbit coupling mixes them, which can brighten a weak or forbidden transition, though not one that parity forbids. r²SCAN+rVV10 misplaces the f levels of Np, so the transitions from or to them are unreliable.", "Spin–orbit coupling, which is left out, splits a partly filled f shell, and may change the gap and this spectrum markedly.", "The onsets share the error of HSE06's gap. We have no test on such magnets, and in our tests on four magnetic dioxides of actinides HSE06 missed the measured gap by 0.3 eV on average.", "The remaining notes are on the crystal's structure and ground state.", "A partly filled 5f shell has several states in r²SCAN, and a calculation can end in one that is up to 0.1 eV per atom above the lowest, with another gap and another ranking of the magnetic orders.", "The ground state's moments on neptunium are the spins alone, without the orbital moments that spin–orbit coupling brings. The real moments on neptunium, and their order, may be quite different, or they may vanish.", "r²SCAN puts the filled 5f levels of neptunium too high and the empty ones too low, so the real gap may be much wider than r²SCAN's, as it was by 1.5 to 2 eV in our tests of three dioxides.", "r²SCAN+rVV10 can choose the wrong magnetic order, or give one to a crystal that really has none."], "caution": "The crystal's structure or ground state is in some doubt; see the notes after the results.", "structure": {"cell": {"a": 6.869, "c": 13.412}, "sites": [["Tl", "2a", 0, 0, 0], ["In", "2a", 0, 0, 0.3314], ["Np", "2a", 0, 0, 0.6654], ["Cl", "4c", 0.1811, 0.1811, 0.5208], ["Cl", "4c", 0.1862, 0.1862, 0.8064], ["Cl", "4c", 0.2314, 0.2314, 0.1674]], "relaxed_in": "r²SCAN+rVV10", "starting_structure": "a calculated one from the Alexandria database"}, "values": {"refractive_index_at_long_wavelengths": 1.9, "electronic_permittivity": 3.6, "refractive_index_at_589_nm": 2.07, "refractive_index_at_589_nm_by_polarisation": {"across c": 2.05, "along c": 2.1}, "birefringence_at_long_wavelengths": 0.029, "birefringence_at_589_nm": 0.049, "abbe_number": null, "onset_of_direct_absorption_at_1_per_μm_eV": 2.21, "onset_above_band_gap_eV": 0.06, "onset_of_direct_absorption_at_10_per_μm_eV": 2.61, "direct_absorption_at_589_nm_per_μm": 0, "efficiency_of_an_ideal_solar_cell_0.5_μm_thick_by_direct_absorption_percent": 16.3}, "ground_state": {"method": "r²SCAN+rVV10", "program": "dft", "energy_above_hull_meV_per_atom": 151, "magnetic_order": "antiferromagnetic", "kind_of_order_is_decided_in_this_method": false}, "notes_on_the_results": {"notes": ["Every transition is moved up by 0.98 eV, which makes the least direct gap 2.16 eV, as in HSE06. That is also its band gap, to within 0.02 eV.", "The transition across r²SCAN+rVV10's least direct gap is weak: its Kane energy 2|p|²/m is 0.03 eV, as a mean over polarisations (0.00 across c and 0.09 along c). That is summed over the 3 transitions within about 0.03 eV of the lowest. The first transition at that point whose mean Kane energy is 1 eV or more lies 2.82 eV higher.", "The polarisations' onsets lie close together: their spread, from where one reaches 1 per μm to where all do, is 0.06 eV.", "Up to 9 eV, the mean ε₂, smoothed by 0.1 eV, has 5 peaks, of which the lowest in energy and the most prominent are 1.5 at 2.6 eV, 1.0 at 3.6 eV, 3.9 at 5.8 eV and 4.7 at 7.9 eV.", "The mean index rises by 0.1315 from 656 to 486 nm, for an Abbe number of 8.2, which doesn't count, since the crystal absorbs at or near those wavelengths.", "Sunlight (AM1.5G) offers 11.5 mA/cm² above the band gap of 2.15 eV, of which a film 500 nm thick on a mirror, with no reflection at its front, absorbs 9.6. With only the radiative loss of a perfect absorber with that gap, a film's efficiency would be 16.3%.", "The remaining notes are on the crystal's structure and ground state.", "The magnetic order is undecided, since the lowest states are too close to rank with confidence.", "The gap depends on the order: in r²SCAN+rVV10 and on the same k-points, another state, with a net moment of 3.0 μB per formula unit, has a gap that is 0.17 eV narrower."]}, "run_times": {"this_property": ["HSE06 single point with band energies, 2 runs (36 atoms, 9 k-points, bands at 4 k-points, spin-polarised): 14 to 17 min each on 32 vCPUs (Intel Xeon).", "PBEsol+U single point, 2 runs (36 atoms, 9 k-points, spin-polarised): 84 s to 4.3 min each on 4 vCPUs (Intel Xeon).", "PBEsol+U search for the lowest filling of the orbitals (36 atoms, 9 k-points, spin-polarised, light settings): 15 min on 16 vCPUs (Intel Xeon).", "r²SCAN+rVV10 single point with independent-particle optics, 2 runs (36 atoms, 32 k-points, spin-polarised): 3.1 min (1 k-point for the optics, 108 empty bands) and 43 min (262 empty bands, k·p interpolation between the k-points) on 16 vCPUs (Intel Xeon).", "Together these used 33 vCPU-hours."]}}